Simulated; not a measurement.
{"formula": "Na2BiInO4", "space_group": "P2/m", "property": "relaxed structure and formation energy", "method": {"name": "r²SCAN", "program": "dft", "known_error": "On oxides and halides in our tests, it missed measured formation enthalpies by 0.07 eV per atom and volumes by 1% on average. Its competing phases and elements may have used any of our builds. Put on one zero, their energies agreed within 0.13 meV per atom in nine of ten, but about one magnetic run in fifty ended in another state."}, "notes": ["A learned potential took the relaxation's first steps, and DFT finished it. No distortion of lower symmetry was looked for, except any that an order of spins or orbitals brings, so the crystal may be unstable against one.", "The values with spin–orbit coupling rest on a further run, with no atom moved. All the others leave it out. In our tests on four compounds of Pb, formation energies lay 0.12 eV per atom below measured enthalpies on average without the coupling, and 0.03 below with it.", "The hull is built from a list of measured and predicted phases of these elements, in the same method. Most of those were relaxed by a learned potential and then loosely by DFT, which in a few left the potential's cell as it was.", "Without spin–orbit coupling, which lowers free atoms of Tl, Pb, Bi and Po, the cohesive energy is too high.", "A label such as Na1 counts that element's sites, in the structure's order.", "The formation energy is relative to bcc Na, rhombohedral Bi, tetragonal In and O₂ molecules.", "Our list of phases has no other structure of this formula, so none was compared.", "The gap of an oxide of Zn, Cd, In or tetravalent Sn in r²SCAN is often half the real one.", "With spin–orbit coupling a gap in r²SCAN is usually too narrow, so it needn't be nearer the real one than the gap without."], "structure": {"cell": {"a": 5.903, "b": 3.37, "c": 5.858, "beta": 109.58}, "sites": [["Na", "1a", 0, 0, 0], ["Na", "1e", 0.5, 0.5, 0], ["Bi", "1f", 0, 0.5, 0.5], ["In", "1g", 0.5, 0, 0.5], ["O", "2m", 0.2648, 0, 0.7252], ["O", "2n", 0.2761, 0.5, 0.2834]], "relaxed_in": "r²SCAN", "before_relaxation": {"source": "a calculated one from the Alexandria database", "space_group": "P2/m", "cell": {"a": 5.952, "b": 3.411, "c": 5.965, "beta": 109.4}, "sites": [["Na", "1a", 0, 0, 0], ["Na", "1e", 0.5, 0.5, 0], ["Bi", "1f", 0, 0.5, 0.5], ["In", "1g", 0.5, 0, 0.5], ["O", "2m", 0.2624, 0, 0.7243], ["O", "2n", 0.2753, 0.5, 0.2839]]}}, "values": {"formation_energy_eV_per_atom": -1.598, "energy_above_hull_meV_per_atom": 81, "cohesive_energy_eV_per_atom": 3.87, "band_gap_eV": 2.22, "gap_is_direct": false, "least_direct_gap_eV": 2.6, "density_g_per_cm3": 6.56, "volume_Å3_per_atom": 13.72, "magnetic_order": "none", "formation_energy_with_spin_orbit_eV_per_atom": -1.538, "band_gap_with_spin_orbit_eV": 1.93, "least_direct_gap_with_spin_orbit_eV": 2.35, "dimensions_of_bonding": 3, "is_polar": false, "nearest_neighbours_Å": {"In–O": 2.21, "Bi–O": 2.38, "Na–O": 2.42}, "neighbours": {"Na1": "6 O (4 at 2.54 and 2 at 2.59 Å) [NaO₆ octahedron, angles 83 to 97°]", "Na2": "6 O (4 at 2.42 and 2 at 2.44 Å) [NaO₆ octahedron, angles 82 to 98°]", "Bi": "6 O at 2.38 Å [BiO₆ octahedron, angles 82 to 98°]", "In": "6 O (2 at 2.21 and 4 at 2.25 Å) [InO₆ octahedron, angles 83 to 97°]", "O1": "1 In at 2.21 Å, 2 Bi at 2.38 Å and 3 Na (2 at 2.42 and 1 at 2.59 Å)", "O2": "2 In at 2.25 Å, 1 Bi at 2.38 Å and 3 Na (1 at 2.44 and 2 at 2.54 Å)"}, "shortest_distances_of_other_pairs_Å": {"Na–Na": 3.37, "Bi–Bi": 3.37, "In–In": 3.37, "Na–Bi": 3.38, "Na–In": 3.38, "Bi–In": 3.4}, "lowest_mixture_of_other_formulas": [{"formula": "NaBiO2", "space_group": "C2/c", "share_of_atoms": 0.5, "formation_energy_eV_per_atom": -1.479, "structure_is_from": "the Materials Project"}, {"formula": "NaInO2", "space_group": "R-3m", "share_of_atoms": 0.5, "formation_energy_eV_per_atom": -1.88, "structure_is_from": "the Materials Project"}], "energy_above_that_mixture_meV_per_atom": 81}, "notes_on_the_results": {"notes": ["Through its 6 O, Na1 shares edges with 6 Na, 4 Bi and 2 In, and corners with 6 In. Through its 6 O, Na2 shares edges with 6 Na, 2 Bi and 4 In, and corners with 6 Bi. Through its 6 O, Bi shares edges with 6 Na, 2 Bi and 4 In, and corners with 6 Na. Through its 6 O, In shares edges with 6 Na, 4 Bi and 2 In, and corners with 6 Na.", "No moments survive from a start with parallel spins.", "The band gap is indirect, from the zone-boundary point k = (0, 0.5, 0) to the zone-boundary point k = (0, 0, 0.5). The least direct gap lies at the zone-boundary point k = (0.5, 0, 0). Here k is in the reciprocal axes of the conventional cell."]}, "run_times": {"relaxation_and_ground_state": ["The learned potential PET-MAD, first guess at the structure, which DFT may not use (8 atoms): 19 s on 4 vCPUs (Intel Xeon).", "r²SCAN single point, 3 runs (8 atoms): from 8 s (54 k-points) to 18 s (80 k-points, spin-polarised) on 4 vCPUs (Intel Xeon), summing to 39 s.", "r²SCAN relaxation (8 atoms, 80 k-points, 5 steps): 10 s on 4 vCPUs (Intel Xeon).", "r²SCAN single point with band energies, 2 runs (8 atoms, 80 k-points): 10 s (bands at 16 k-points) and 13 s (bands at 136 k-points) on 4 vCPUs (Intel Xeon).", "r²SCAN+SOC single point with band energies (8 atoms, 54 k-points, bands at 13 k-points): 20 s on 4 vCPUs (Intel Xeon).", "r²SCAN+SOC single point with band energies (8 atoms, 54 k-points, with a search for the band edges over many further k-points): 5 s on 16 vCPUs (Intel Xeon).", "Together these used 8.7 vCPU-minutes."]}}